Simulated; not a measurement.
{"formula": "Ir4Zn2InSn", "space_group": "P4/mmm", "property": "plasma frequency and Fermi velocity", "method": {"name": "r²SCAN", "program": "The DFT code and BoltzTraP2 26.3.1", "known_error": "In our tests on 28 metals, its plasma frequencies missed the measured ones by 13% in the median and were mostly too high, most of all in the magnets Fe and FeSn, at 1.7 and 2.6 times the measured."}, "notes": ["BoltzTraP2 interpolated the bands from 396 irreducible k-points. The sums over the Fermi surface are at 300 K, without spin–orbit coupling. The plasma frequency is Drude's, unscreened. All electrons are taken to have one mean free path λ, which isn't calculated. Correlations that make electrons heavier are left out."], "values": {"plasma_frequency_eV": 5.29, "rms_fermi_velocity_1e5_m_per_s": 9.97, "resistivity_times_mean_free_path_1e-16_ohm_m2": 19.1, "lowest_plasma_frequency_eV": 5.28, "highest_plasma_frequency_eV": 5.29, "resistivity_times_mean_free_path_along_best_axis_1e-16_ohm_m2": 19.1, "resistivity_times_mean_free_path_along_worst_axis_1e-16_ohm_m2": 19.1}, "structure": {"cell": {"a": 4.411, "c": 6.248}, "sites": [["Ir", "4i", 0, 0.5, 0.2463], ["Zn", "1a", 0, 0, 0], ["Zn", "1d", 0.5, 0.5, 0.5], ["In", "1b", 0, 0, 0.5], ["Sn", "1c", 0.5, 0.5, 0]], "relaxed_in": "r²SCAN", "starting_structure": "a calculated one from the Open Quantum Materials Database"}, "ground_state": {"method": "r²SCAN", "program": "dft", "energy_above_hull_meV_per_atom": 46, "magnetic_order": "none"}, "notes_on_the_results": {"notes": ["The plasma frequency is 5.29 eV in the ab plane and 5.28 along c, with a root mean square of 5.29. On their own k-mesh, these sums have 0.16 states per eV and atom at the Fermi level."]}, "run_times": {"this_property": ["r²SCAN single point with band energies, 2 runs (8 atoms, 392 k-points): 16 s (bands at 72 k-points) and 19 s (bands at 168 k-points) on 4 vCPUs (AMD EPYC).", "r²SCAN single point with band energies, 3 runs (8 atoms, 392 k-points): from 8 s (bands at 396 k-points) to 14 s (bands at 320 k-points) on 16 vCPUs (AMD EPYC), summing to 35 s.", "BoltzTraP2, band interpolation and Boltzmann transport, 3 runs (8 atoms, 6 bands): from 10 s (396 irreducible k-points) to 18 s (72 irreducible k-points) on 4 vCPUs (AMD EPYC), summing to 40 s.", "Together these used 14 vCPU-minutes."]}}